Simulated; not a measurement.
{"material": "amorphous SiO₂/largely crystalline HfO₂ with an oxide layer of 50% Ca and 50% U", "family": "dipole layers between amorphous silica and largely crystalline hafnia", "design": {"dopant": "U", "codopant": "Ca", "share": 50}, "added_cations_1e14_per_cm2": {"Ca": 3.63, "U": 3.63}, "method": "Learned potentials made this structure. NEP89 quenched the two films, and PET-MAD relaxed them, and then, with every mass set to 25 u, melted the middle of the stack at 5000 K, held it at 3200 K for 4.5 ps, cooled it to 1400 K in 9 ps and then to 100 K, and relaxed it. r²SCAN at 500 eV (PAW, Γ point, dipole correction) then relaxed it for up to 12 steps, towards 0.12 eV/Å. Atoms tagged 0 stayed where the potentials put them, and those tagged 2 moved as one body. The undoped stacks' and crystalline oxides' values were calculated beforehand in the DFT code, with the same PAW files. A threshold shift is the vacuum step of a blank, which is the same stack with a layer of HfO₂, less this stack's.", "check_against_measurements": "This method missed its check: for six elements, differences between mean shifts were 0.32 V off, where 0.25 was allowed and predicting no change gives 0.44. That supports a large change's direction, and not its size. The other quantities are unchecked. No measured shift was compared for Ca. No measured shift was compared for U.", "limits": "There is no silicon channel, gate metal or fixed charge, and the layer was put at the interface by hand. The potentials have no explicit long-range electrostatics. PET-MAD's energies favour large dipoles more than r²SCAN's do, so it probably exaggerates differences between layers. The slab's free faces can set its gap. The melt's height is fixed by an assumed volume for each oxide, which the added thickness mostly repeats.", "note": "This is one small glass. Its step scatters from glass to glass by 0.6 to 1.2 V, depending on the layer, so only the mean of many is a prediction. A state's shares are as the DFT code divides it among the atoms, and another division would give other shares.", "zero_of_the_shifts": "The blank only adds HfO₂ to HfO₂, which should shift nothing, yet its vacuum step lies 0.26 ± 0.05 V from that of the stack with no layer, for an unknown cause. So the zero of these shifts is unsure by about that much, and those from the blank were mostly more negative than the measured ones.", "threshold_shift_of_all_cells_V": {"mean": -0.321, "standard_error": 0.074, "cells": 124, "mean_from_the_stack_with_no_layer": -0.041}, "r2SCAN": {"vacuum_step_hafnia_less_silica_eV": -0.926, "slab_gap_eV": 1.785, "highest_filled_state_shares": {"Si": 0.0, "O": 0.81, "Hf": 0.01, "U": 0.17, "Ca": 0.01}, "lowest_empty_state_shares": {"Si": 0.0, "O": 0.1, "Hf": 0.01, "U": 0.9, "Ca": 0.0}, "threshold_shift_V": -0.869, "largest_force_left_eV_per_angstrom": 0.52, "dopants": {"Ca": {"effective_coordination_number": 5.19, "oxygen_bond_angstrom": 2.36, "share_of_its_oxygens_on_Si": 0.0, "share_of_its_oxygens_on_Hf": 0.82}, "U": {"effective_coordination_number": 3.91, "oxygen_bond_angstrom": 1.967, "share_of_its_oxygens_on_Si": 0.0, "share_of_its_oxygens_on_Hf": 0.65}}, "Si_O_Si_bridges": 48, "oxygens_on_one_Si": 0, "O_O_bonds": 0}, "structure_from_the_learned_potentials": {"cell_angstrom": [10.5, 10.5, 30.0], "elements": "Si O O Si O O Si O O O O O O O O O O O Si Si O Si O O O O Si Si O O Si O O Si Si O Si O Si Si O O O O Si Si O O O O O O O Si Si O O O Si Si Si O O Si O O O Si O O O Si O O O O Hf O O O O Hf O O O O Hf O O O O O O Hf O Hf O O Hf O O O O Hf Hf Hf Hf Hf O Hf Hf Hf Hf O Hf Hf Hf O Hf O O O O Hf O Hf O O O O O O O O O O Hf O O Hf O Hf O O O U O O O U O O Ca U O U O O O O O Ca O O Ca O Ca O", "tags": "001001101000110110010000100110111011001001111000011011011100100101110101111211211112112222121222212212221121211121221122111221112212122211222112111111111111111111111111", "positions_angstrom": [[9.808, 4.388, 6.235], [6.827, 3.411, 8.028], [2.852, 2.005, 14.759], [0.954, 9.727, 6.682], [6.502, 7.398, 5.686], [4.905, 6.731, 10.113], [2.994, 4.508, 9.395], [2.878, 5.903, 8.59], [8.614, 7.58, 10.015], [0.759, 0.532, 5.696], [5.803, 4.938, 6.238], [9.678, 7.114, 7.69], [4.542, 2.24, 17.041], [4.325, 1.016, 11.8], [9.866, 4.404, 7.849], [3.02, 8.316, 9.49], [9.655, 1.239, 12.172], [4.779, 7.23, 7.523], [6.358, 0.833, 6.67], [8.675, 0.193, 11.391], [8.28, 4.0, 5.84], [10.03, 7.358, 6.127], [0.396, 3.266, 5.742], [7.738, 0.859, 7.569], [6.334, 4.419, 10.332], [0.888, 8.255, 6.001], [6.811, 3.658, 6.432], [9.667, 7.844, 11.235], [2.39, 9.83, 11.512], [4.859, 0.7, 7.386], [10.441, 4.022, 9.29], [3.12, 7.252, 11.974], [5.98, 2.876, 12.429], [3.263, 0.778, 7.82], [5.812, 3.346, 9.247], [3.316, 4.825, 10.977], [3.914, 7.117, 8.866], [10.159, 9.804, 7.704], [5.851, 1.498, 11.507], [6.037, 6.415, 6.881], [4.265, 3.652, 8.847], [10.458, 3.8, 12.419], [5.927, 1.894, 9.94], [1.557, 3.848, 9.232], [4.207, 6.117, 11.442], [0.844, 1.93, 6.547], [7.196, 6.24, 8.04], [6.655, 10.052, 5.689], [10.175, 5.834, 5.56], [1.71, 1.862, 11.53], [9.866, 5.171, 10.298], [2.39, 1.992, 7.11], [0.739, 7.934, 10.812], [2.876, 0.808, 11.05], [7.415, 8.677, 6.083], [9.141, 9.223, 11.885], [10.036, 2.687, 10.121], [3.118, 0.912, 9.444], [9.21, 0.554, 8.216], [8.287, 7.394, 8.458], [0.153, 2.374, 11.601], [6.299, 2.237, 5.825], [8.869, 8.301, 5.439], [2.299, 8.326, 10.959], [10.222, 1.77, 7.746], [9.609, 6.614, 12.331], [7.112, 0.52, 11.776], [6.446, 4.363, 11.932], [7.6, 8.695, 7.726], [8.932, 0.291, 9.788], [2.43, 9.941, 7.35], [9.511, 5.038, 11.892], [9.868, 4.838, 20.846], [4.918, 6.993, 14.986], [6.243, 4.838, 20.94], [6.259, 9.117, 24.55], [9.661, 5.892, 19.068], [3.174, 7.445, 17.626], [2.761, 9.12, 24.552], [10.251, 2.296, 19.878], [6.302, 9.98, 20.865], [2.658, 6.263, 19.194], [7.782, 0.86, 15.782], [4.506, 6.714, 22.547], [5.34, 7.694, 19.477], [6.801, 9.316, 18.118], [4.504, 2.716, 24.124], [9.758, 6.678, 24.509], [1.008, 9.439, 22.738], [2.758, 3.865, 24.561], [1.231, 4.717, 18.815], [6.255, 1.424, 24.494], [7.937, 4.643, 18.774], [2.758, 0.054, 23.018], [1.0, 1.468, 22.539], [6.26, 0.055, 23.022], [4.504, 1.464, 22.538], [0.991, 9.61, 18.733], [9.759, 0.058, 23.024], [9.759, 9.122, 24.556], [8.148, 7.239, 19.612], [4.509, 9.437, 22.733], [8.008, 1.468, 22.542], [4.51, 7.97, 24.128], [1.078, 3.603, 20.521], [7.926, 9.307, 19.814], [1.005, 2.716, 24.129], [4.421, 9.127, 20.488], [6.253, 3.865, 24.551], [3.875, 1.454, 18.666], [1.081, 8.853, 20.602], [9.9, 6.875, 15.513], [8.011, 7.971, 24.129], [2.707, 5.007, 20.985], [6.256, 5.305, 23.028], [2.756, 5.306, 23.034], [4.48, 3.812, 20.575], [2.826, 2.607, 20.028], [1.008, 7.972, 24.134], [9.756, 1.426, 24.499], [9.867, 5.609, 17.088], [8.7, 8.354, 14.624], [3.545, 9.465, 15.954], [9.758, 5.308, 23.035], [8.011, 6.716, 22.546], [6.419, 6.009, 19.159], [9.731, 9.652, 20.885], [4.135, 9.94, 18.612], [8.009, 4.19, 22.741], [8.012, 9.439, 22.736], [2.902, 7.747, 20.531], [2.758, 6.677, 24.505], [9.13, 8.205, 17.171], [2.754, 1.423, 24.489], [1.007, 4.192, 22.746], [6.261, 6.675, 24.499], [5.221, 8.282, 17.256], [5.433, 2.314, 19.734], [4.503, 4.188, 22.736], [8.006, 2.719, 24.128], [9.755, 3.867, 24.561], [10.459, 1.315, 18.1], [2.689, 10.227, 20.93], [1.004, 6.719, 22.551], [9.888, 2.732, 16.942], [1.957, 9.504, 16.98], [6.406, 8.945, 15.727], [0.082, 10.452, 16.459], [3.243, 4.552, 15.482], [6.752, 7.313, 14.288], [7.967, 4.682, 12.327], [6.203, 8.353, 12.882], [2.706, 6.672, 14.843], [4.382, 2.944, 15.088], [8.794, 0.219, 18.568], [8.354, 9.767, 16.433], [5.371, 5.524, 12.462], [2.03, 1.239, 17.754], [6.211, 6.558, 17.286], [4.424, 5.109, 19.039], [6.073, 3.685, 15.244], [1.07, 4.076, 16.282], [1.108, 8.043, 15.771], [0.676, 7.152, 19.541], [8.013, 3.122, 20.542], [0.653, 5.649, 14.69], [8.058, 4.04, 16.566], [7.957, 5.92, 15.112]]}, "structure_after_r2SCAN": {"cell_angstrom": [10.5, 10.5, 30.0], "elements": "Si O O Si O O Si O O O O O O O O O O O Si Si O Si O O O O Si Si O O Si O O Si Si O Si O Si Si O O O O Si Si O O O O O O O Si Si O O O Si Si Si O O Si O O O Si O O O Si O O O O Hf O O O O Hf O O O O Hf O O O O O O Hf O Hf O O Hf O O O O Hf Hf Hf Hf Hf O Hf Hf Hf Hf O Hf Hf Hf O Hf O O O O Hf O Hf O O O O O O O O O O Hf O O Hf O Hf O O O U O O O U O O Ca U O U O O O O O Ca O O Ca O Ca O", "tags": "001001101000110110010000100110111011001001111000011011011100100101110101111211211112112222121222212212221121211121221122111221112212122211222112111111111111111111111111", "positions_angstrom": [[9.808, 4.388, 6.235], [6.827, 3.411, 8.028], [1.705, 1.937, 14.79], [0.954, 9.727, 6.682], [6.502, 7.398, 5.686], [4.884, 6.761, 10.128], [3.016, 4.524, 9.429], [2.878, 5.903, 8.59], [8.556, 7.608, 10.018], [0.759, 0.532, 5.696], [5.803, 4.938, 6.238], [9.678, 7.114, 7.69], [3.412, 2.003, 17.01], [4.317, 1.109, 11.826], [9.866, 4.404, 7.849], [3.021, 8.365, 9.385], [9.651, 1.281, 12.17], [4.779, 7.23, 7.523], [6.358, 0.833, 6.67], [8.663, 0.229, 11.397], [8.28, 4.0, 5.84], [10.03, 7.358, 6.127], [0.396, 3.266, 5.742], [7.738, 0.859, 7.569], [6.354, 4.45, 10.313], [0.888, 8.255, 6.001], [6.811, 3.658, 6.432], [9.652, 7.911, 11.188], [2.404, 9.859, 11.452], [4.859, 0.7, 7.386], [10.472, 4.05, 9.288], [2.88, 7.215, 11.776], [6.112, 2.907, 12.421], [3.263, 0.778, 7.82], [5.814, 3.366, 9.256], [3.363, 4.831, 10.995], [3.914, 7.117, 8.866], [10.159, 9.804, 7.704], [5.865, 1.55, 11.529], [6.037, 6.415, 6.881], [4.265, 3.652, 8.847], [10.517, 3.856, 12.408], [5.931, 1.915, 9.954], [1.581, 3.848, 9.233], [4.173, 6.206, 11.49], [0.844, 1.93, 6.547], [7.196, 6.24, 8.04], [6.655, 10.052, 5.689], [10.175, 5.834, 5.56], [1.721, 1.891, 11.534], [9.924, 5.217, 10.28], [2.39, 1.992, 7.11], [0.654, 8.122, 10.608], [2.893, 0.843, 11.041], [7.415, 8.677, 6.083], [9.104, 9.254, 11.913], [10.04, 2.723, 10.127], [3.138, 0.942, 9.438], [9.21, 0.554, 8.216], [8.287, 7.394, 8.458], [0.165, 2.415, 11.603], [6.299, 2.237, 5.825], [8.869, 8.301, 5.439], [2.241, 8.379, 10.822], [10.222, 1.77, 7.746], [9.724, 6.687, 12.277], [7.096, 0.516, 11.786], [6.494, 4.409, 11.913], [7.6, 8.695, 7.726], [8.935, 0.308, 9.794], [2.43, 9.941, 7.35], [9.565, 5.106, 11.88], [8.572, 4.961, 20.843], [3.63, 6.432, 14.418], [4.94, 4.959, 20.891], [4.986, 9.244, 24.538], [8.349, 6.044, 19.108], [1.904, 7.384, 17.544], [1.488, 9.246, 24.54], [8.97, 2.393, 19.968], [5.032, 10.053, 20.868], [1.336, 6.387, 19.172], [6.312, 0.895, 15.746], [3.233, 6.841, 22.536], [4.042, 7.75, 19.481], [5.528, 9.407, 18.108], [3.231, 2.843, 24.112], [8.484, 6.805, 24.497], [-0.266, 9.565, 22.727], [1.484, 3.992, 24.55], [-0.086, 4.849, 18.853], [4.982, 1.55, 24.483], [6.625, 4.766, 18.736], [1.485, 0.18, 23.007], [-0.273, 1.595, 22.527], [4.986, 0.181, 23.01], [3.23, 1.59, 22.526], [-0.264, 9.918, 18.686], [8.486, 0.185, 23.013], [8.486, 9.248, 24.545], [6.816, 7.354, 19.564], [3.236, 9.563, 22.721], [6.735, 1.594, 22.531], [3.236, 8.097, 24.117], [-0.2, 3.742, 20.557], [6.645, 9.399, 19.841], [-0.268, 2.843, 24.117], [3.146, 9.165, 20.576], [4.979, 3.992, 24.54], [2.613, 1.487, 18.698], [-0.184, 9.083, 20.453], [8.608, 6.851, 15.52], [6.737, 8.097, 24.117], [1.433, 5.106, 20.974], [4.983, 5.432, 23.016], [1.483, 5.432, 23.022], [3.182, 3.925, 20.558], [1.494, 2.734, 19.914], [-0.265, 8.099, 24.122], [8.483, 1.552, 24.488], [8.579, 5.711, 17.152], [7.249, 8.306, 14.631], [2.334, 9.551, 16.107], [8.485, 5.435, 23.023], [6.738, 6.843, 22.535], [5.069, 6.072, 19.024], [8.441, 9.798, 20.843], [2.946, 10.011, 18.731], [6.735, 4.317, 22.73], [6.739, 9.566, 22.724], [1.568, 7.874, 20.496], [1.485, 6.804, 24.493], [7.827, 8.316, 17.096], [1.48, 1.55, 24.478], [-0.266, 4.318, 22.735], [4.988, 6.801, 24.488], [3.819, 8.484, 17.399], [4.117, 2.396, 19.735], [3.23, 4.314, 22.725], [6.733, 2.846, 24.117], [8.482, 3.994, 24.549], [9.129, 1.332, 18.294], [1.472, 10.381, 20.913], [-0.269, 6.846, 22.539], [8.614, 2.736, 17.084], [0.505, 9.932, 16.548], [4.911, 8.919, 15.694], [-1.326, 10.616, 16.343], [1.976, 4.422, 15.936], [5.414, 7.184, 14.429], [8.025, 4.748, 12.269], [5.168, 7.976, 12.744], [1.555, 6.611, 15.302], [3.157, 2.974, 15.195], [7.438, 0.328, 18.541], [6.898, 9.811, 16.396], [5.368, 5.497, 12.447], [0.779, 1.314, 17.501], [4.817, 6.703, 17.138], [3.125, 5.187, 19.001], [4.765, 3.807, 15.502], [-0.208, 4.074, 16.507], [-0.148, 8.292, 15.609], [-0.639, 7.341, 19.46], [6.699, 3.281, 20.548], [-0.469, 5.685, 14.922], [6.857, 4.058, 16.555], [6.953, 5.762, 14.991]]}, "run_times": ["melt and quench of 2 cells with the learned potential PET-MAD, 64 runs (168 atoms): 3,967 to 7,503 s each on 4 vCPUs (AMD EPYC).", "r²SCAN relaxation, 128 runs (168 atoms): 435 to 2,648 s each on 16 vCPUs (AMD EPYC, Intel Xeon).", "HSE06 single point, 4 runs (168 atoms): 721 to 2,052 s each on 16 vCPUs (AMD EPYC, Intel Xeon)."]}